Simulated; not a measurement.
{"formula": "LiAg2ScF6", "space_group": "P2_1/c", "property": "effective masses", "method": {"name": "r²SCAN without spin–orbit coupling or phonons, as the bare bands' conductivity masses, averaged over each edge's carriers at 300 K", "program": "The DFT code and BoltzTraP2 26.3.1", "known_error": "We have no test on bands as narrow as its holes', whose masses depend strongly on the functional, and whose real carriers often hop as small polarons, while in our tests the electrons' masses of 12 semiconductors were 8% off HSE06's."}, "notes": ["A carrier's mass is the harmonic mean over directions.", "The distance to the next band is the least at one k-point, among the states within 0.1 eV of the edge.", "Values are capped at 50 mₑ. A heavier mass is only rough, and the interpolation's noise can make it far too light.", "Coordinates of k are in the reciprocal axes of the conventional cell.", "The remaining notes are on the crystal's structure and ground state.", "r²SCAN puts Cu's and Ag's filled d levels too high, so such a compound's gap is typically 1 to 2 eV too narrow, and can close."], "caution": "Some of these results are doubtful; see the notes after them.", "structure": {"cell": {"a": 5.58, "b": 5.622, "c": 9.65, "beta": 125.07}, "sites": [["Li", "2a", 0, 0, 0], ["Ag", "4e", 0.2414, 0.0317, 0.7499], ["Sc", "2d", 0.5, 0, 0.5], ["F", "4e", 0.1757, 0.214, 0.4607], ["F", "4e", 0.2461, 0.7153, 0.4585], ["F", "4e", 0.3287, 0.0164, 0.2505]], "relaxed_in": "r²SCAN", "starting_structure": "a calculated one from the Alexandria database"}, "values": {"electron_mass_mₑ": 0.54, "electron_masses_by_direction_mₑ": {"at 4° from a": 0.53, "at 4° from the normal to the ab plane": 0.54, "along b": 0.55}, "electron_density_of_states_mass_mₑ": 0.53, "effective_density_of_conduction_states_at_300_K_per_cm3": 9.7e+18, "conduction_bottom_at": "Γ", "distance_to_the_next_conduction_band_eV": 2.33, "hole_mass_mₑ": 27, "hole_masses_by_direction_mₑ": {"along [10−1]": 18, "at 21° from the normal to the bc plane": 31, "along b": "over 50"}, "hole_density_of_states_mass_mₑ": 33, "effective_density_of_valence_states_at_300_K_per_cm3": 4.8e+21, "valence_top_at": "near k = (0.5, 0.17, 0)", "distance_to_the_next_valence_band_eV": 0.0}, "ground_state": {"method": "r²SCAN", "program": "dft", "energy_above_hull_meV_per_atom": 5, "magnetic_order": "none"}, "notes_on_the_results": {"notes": ["Holes, whose edge lies at a point near k = (0.5, 0.17, 0): 17.6 mₑ along [10−1], 31.0 at 21° from the normal to the bc plane and 50 along b, with a harmonic mean of 27.5. Their density-of-states mass, with all bands and valleys, is 33.0 mₑ. At the edge's own wavevector, the next band lies 0.03 eV lower. Among the states within 0.1 eV of the edge, that vertical distance falls to zero.", "A check of the slopes at some points suggests that the interpolation makes the holes about 10% too heavy."]}, "run_times": {"this_property": ["r²SCAN single point with band energies, 5 runs (20 atoms, 36 k-points): from 9 s (bands at 67 k-points) to 37 s (bands at 320 k-points) on 16 vCPUs, summing to 94 s.", "r²SCAN single point with band energies (20 atoms, 36 k-points, bands at 1 k-point): 8 s on 4 vCPUs (Intel Xeon).", "BoltzTraP2, band interpolation and Boltzmann transport (20 atoms, 15 bands, 487 irreducible k-points): 11 s on 4 vCPUs (Intel Xeon).", "Together these used 26 vCPU-minutes."]}}